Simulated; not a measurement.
{"property": "capture of carriers at a defect's level", "host": "hafnon, HfSiO₄", "formula": "HfSiO4", "space_group": "I4_1/amd", "defect": "N on a site of O", "symbol": "N_O", "level": "(+2/+1)", "method": "Every value is calculated by DFT, and not measured, in our plane-wave PAW DFT code. Each is under its method's name: the screened hybrid HSE06; DD-r²SCAN, which is r²SCAN with a share of 1/ε∞ = 0.269 of unscreened exact exchange; the middle-range hybrid HISS; or plain r²SCAN, whose gap is too narrow. The cell has 180 sites, on r²SCAN's lattice, with one mean-value k-point and smooth cutoffs centred on 510 eV (HSE06 and HISS) and 540 eV (DD-r²SCAN and r²SCAN). Each charge's start came from a search of many sites, shapes and spins in r²SCAN and HSE06, on an earlier build. HSE06 relaxed those starts. To find two states that a downhill path joins, one charge's structure is then given the other charge and relaxed. Each method relaxed both states at those spins, and followed each along the line through the minima, with closed shells kept unpolarised. Lower electronic states were searched for at both minima's structures, and not at the other points. The points take a looser SCF tolerance than the default, which moved a test's energy by under 0.2 meV. Where the carrier leaves its orbital on the defect, the difference of the two curves is extended as a straight line. Levels have Kumagai and Oba's correction (Phys. Rev. B 89, 195205), and count from that method's own band edges. The ions beyond the cell are added, as a second vibration that a point charge displaces, to the relaxation energies, Huang–Rhys factors, light, barriers and cross-sections. Cross-sections follow Alkauskas, Yan and Van de Walle (Phys. Rev. B 90, 075202), on each method's anharmonic curves. All take HSE06's electron–phonon coupling with the bands within 26 meV of the edge, uncorrected for the cell's charge, and a point charge's Sommerfeld factor at HSE06's harmonic mean mass. That analysis is by our own code. There is no spin–orbit coupling, dispersion term, vibrational entropy or narrowing of the gap by vibrations.", "lab_check": {"result": "This kind missed most of the marks that were set before it was compared with measurements. Only its levels passed. The figures are HSE06's, mostly for Si, Ge and GaN, and no gate oxide or silicon nitride was checked.", "levels": "Passed in HSE06 and DD-r²SCAN, and missed in the other two. 55 of 57 were found, and missed by 0.13 eV on average (10% of the gap), and by up to 0.67. DD-r²SCAN's missed by 0.13, HISS's by 0.18 and r²SCAN's by 0.28. Differences within a host missed by 0.14 eV, which is 90% of their mean size, though those over 0.2 eV had the right sign in 93% of pairs. The only three in oxides (Ga₂O₃ and ZnO) were all about 0.4 eV too shallow (34 to 71% of their depth). HSE06's gaps of GaN and AlN are 8% too narrow, and the other hybrids' 5 to 16% too wide. Oxides' gaps may be further off.", "relaxation_energies": "Missed. 20 were too large by 0.17 eV on average (53% of the measured mean), as an offset and not a factor, and the other hybrids' were larger still. In GaN about 0.07 eV of that comes from how the measured ones are defined. Changes within a host were good to 28%, and those over 0.1 eV had the right sign in 96% of pairs. Ten phonon energies were 37% too low, largely as they leave out the ions beyond the cell.", "light": "Missed. All 16 energies were too low, by 0.45 eV on average (17%; DD-r²SCAN's missed by 12% and HISS's by 11%) and by up to 1.3 in ZnO, though changes over 0.2 eV within a host all had the right sign. Ten widths in GaN were within 11% on average, but their order was unreliable.", "cross_sections": "Missed badly. 30 of 44 got a value. The 16 that release under three times their relaxation energy were off by a median factor of 10, and by up to 10⁵. The other 14 were off by a median factor of about 6,000, and by up to 10¹⁰ or more, nearly all too low, as were all 7 at attractive centres.", "barriers": "Missed. The cross-sections' own had a value for only 11, which missed by 0.02 eV on average, or as much as their size. Of the 16 classical barriers on the curves, 8 were under 0.1 eV, and the rest were 0.12 to 2.3 eV. So a high barrier or a small cross-section here doesn't show that the real capture is slow."}, "known_error": "A random sample, of 69 levels of 25 defects, was repeated in HSE06 in a cell about twice as large, at one k-point. In gaps over 2 eV the levels moved by 0.3% of the gap on average, the relaxation energies by 1.5% of their mean and the barriers by 5% of theirs. In narrower gaps those were 1.3%, 7% and 27%, the last mostly in a few cases. Cross-sections typically moved under twofold, but at worst by over 10⁵ (in Ge). By the later, fuller set of those repeats, about one in nine distances between the minima, and one in seven Huang–Rhys factors, moved by 10% or more. Searching 26 crossings in all coordinates changed their barriers by about 20% of their mean, and lowered 5 by over 0.1 eV. In a small cell, VASP's HSE06 repeated 172 sums of the two relaxation energies to 0.3% of their mean in the wider gaps, and to 0.5% in the narrower. In one more it ended in another electronic state, and was 55% higher. A barrier that rests on an extended curve is rough. Searching 61 defects again, with three times the random moves, found a lower state at 7 of their 183 stable charges (4%).", "definitions": "Q is the mass-weighted distance along the straight line from the higher charge's minimum (x = 0) to the lower's (x = 1). A charge's relaxation energy is its energy at the other's structure above its own minimum. Its phonon energy is from the cell's curvature along Q about that minimum, and its Huang–Rhys factor counts the phonons in its relaxation. A barrier on the curves is the least classical energy at which the two states meet, with the carrier at its band's edge. Tunnelling or a crossing off the line can make a real activation energy far lower, and a repulsive centre's field adds to it. Marcus's is (released − λ)²/4λ, for the mean relaxation energy λ, where the two are within twofold. A capture is inverted if it releases more than the final charge's relaxation energy. Light's energies are vertical ones, between the level and that band's edge. They're given where they lie in the gap and both charges keep the carrier on the defect, and don't show that it glows. A width is at half height, for a Gaussian. It takes one vibration along the line for all those in the cell, and so is narrower than they would give wherever soft and stiff ones both take part. A cross-section is for direct capture by many phonons alone, into one final structure, and is the coefficient over √(3kT/m), with the density-of-states mass. It leaves out capture through excited or hydrogen-like states, other vibrations, Auger capture and light, so a real one can be far larger. The carrier is taken to be in its band, though many oxides trap holes by themselves. A host's atom between the sites, with an empty site beside it, has sometimes just swung aside by about 1 Å, with its bonds whole. A small v is a vacancy.", "notes_with_values_in_HSE06_unless_they_name_another_method": ["Some of these results are doubtful; see the notes after them."], "band_gap_eV": {"HSE06": 7.24, "DD-r²SCAN": 8.59, "HISS": 8.21, "r²SCAN": 5.99}, "level_above_valence_band_eV": {"HSE06": 0.95, "DD-r²SCAN": 1.74, "HISS": 1.57, "r²SCAN": 0.19}, "distance_between_the_minima_u½Å": {"HSE06": 2.53, "DD-r²SCAN": 2.63, "HISS": 2.65, "r²SCAN": 2.36}, "longest_move_of_an_atom_Å": {"HSE06": 0.2, "DD-r²SCAN": 0.22, "HISS": 0.22, "r²SCAN": 0.2}, "part_of_each_relaxation_energy_from_ions_beyond_the_cell_eV": 0.31, "states": [{"charge": 2, "net_spin_μB": 1, "structure_in_HSE06": "One N lies 0.65 Å from a 3-fold site of O, with 1 O at 1.39 Å, 1 Si at 1.82 Å and 2 Hf at 2.38 to 2.54 Å.", "relaxation_is_a_rough_one_from_an_extended_curve_in": "r²SCAN", "relaxation_energy_eV": {"HSE06": 1.3, "DD-r²SCAN": 1.48, "HISS": 1.54, "r²SCAN": 1.11}, "phonon_energy_meV": {"HSE06": 37, "DD-r²SCAN": 38, "HISS": 38, "r²SCAN": 36}, "Huang_Rhys_factor": {"HSE06": 30.0, "DD-r²SCAN": 34.0, "HISS": 36.0, "r²SCAN": 26.0}}, {"charge": 1, "net_spin_μB": 0, "structure_in_HSE06": "One N lies 0.51 Å from a 3-fold site of O, with 1 O at 1.51 Å, 1 Si at 1.75 Å and 2 Hf at 2.27 to 2.28 Å.", "relaxation_energy_eV": {"HSE06": 1.47, "DD-r²SCAN": 1.56, "HISS": 1.61, "r²SCAN": 1.32}, "phonon_energy_meV": {"HSE06": 41, "DD-r²SCAN": 41, "HISS": 41, "r²SCAN": 40}, "Huang_Rhys_factor": {"HSE06": 32.0, "DD-r²SCAN": 34.0, "HISS": 35.0, "r²SCAN": 28.0}}], "electron_capture": {"reaction": "N_O(+2) + e⁻ → N_O(+1)", "centre": "attractive", "energy_released_eV": {"HSE06": 6.29, "DD-r²SCAN": 6.85, "HISS": 6.64, "r²SCAN": 5.81}, "barrier_on_the_curves_eV": {"HSE06": "over 2.5", "DD-r²SCAN": "over 2.5", "HISS": "over 2.5", "r²SCAN": "over 2.5"}, "Marcus's_barrier_eV": {"HSE06": "over 2.5", "DD-r²SCAN": "over 2.5", "HISS": "over 2.5", "r²SCAN": "over 2.5"}, "emitted_light_eV": {"HSE06": 4.82, "DD-r²SCAN": 5.29, "HISS": 5.03, "r²SCAN": 4.49}, "its_width_at_0_K_eV": {"HSE06": 0.63, "DD-r²SCAN": 0.64, "HISS": 0.65, "r²SCAN": 0.62}, "absorbed_light_that_frees_the_carrier_eV": {"DD-r²SCAN": 8.33, "HISS": 8.18}, "doubts_on_the_cross_section": "In HSE06 the capture releases over three times its relaxation energy, where one vibration gives far too little, and other routes usually take over. An attractive centre often captures much faster through its hydrogen-like states.", "direct_multiphonon_cross_section_at_300_K_cm²": {"HSE06": "under 1e-24", "DD-r²SCAN": "under 1e-24", "HISS": "under 1e-24", "r²SCAN": "under 1e-24"}, "in_HSE06": {"coupling_eV_per_u½Å": 0.012, "coupling_taken_at": "N_O(+1)", "Sommerfeld_factor_at_300_K": 45.0}}, "hole_capture": {"reaction": "N_O(+1) + h⁺ → N_O(+2)", "centre": "repulsive", "energy_released_eV": {"HSE06": 0.95, "DD-r²SCAN": 1.74, "HISS": 1.57, "r²SCAN": 0.19}, "barrier_rests_on_an_extended_curve_in": "DD-r²SCAN and r²SCAN", "barrier_on_the_curves_eV": {"HSE06": 0.03, "DD-r²SCAN": 0.01, "HISS": 0.0}, "Marcus's_barrier_eV": {"HSE06": 0.03, "DD-r²SCAN": 0.01, "HISS": 0.0, "r²SCAN": 0.22}, "emitted_light_eV": {"DD-r²SCAN": 0.26}, "absorbed_light_that_frees_the_carrier_eV": {"HSE06": 2.42, "DD-r²SCAN": 3.3, "HISS": 3.17, "r²SCAN": 1.51}, "direct_multiphonon_cross_section_at_300_K_cm²": {"HSE06": 1.1e-18, "DD-r²SCAN": 2.3e-18, "HISS": 3e-18, "r²SCAN": 1.1e-21}, "its_range_among_the_hybrids_in_decades": 0.4, "in_HSE06": {"coupling_eV_per_u½Å": 0.026, "coupling_taken_at": "N_O(+2)", "Sommerfeld_factor_at_300_K": 0.00016, "coefficient_at_300_K_cm³_per_s": 6.8e-12, "cross_section_cm²": {"150 K": 7.4e-20, "450 K": 3.8e-18}, "its_activation_energy_near_300_K_eV": 0.09}}, "agreement_between_methods": {"the_level_lies": {"in the gap's lower half": "HSE06, DD-r²SCAN, HISS and r²SCAN"}, "the_lower_barrier_on_the_curves_is": {"the hole's": "HSE06, DD-r²SCAN, HISS and r²SCAN"}, "the_electron's_capture_is": {"inverted": "HSE06, DD-r²SCAN, HISS and r²SCAN"}, "the_hole's_capture_is": {"not inverted": "HSE06 and r²SCAN", "inverted": "DD-r²SCAN and HISS"}, "range_of_λ_among_the_hybrids_as_percent_of_its_mean": 12}, "atoms_in_HSE06": {"orbital_that_takes_the_carrier": "By Löwdin's projections at x = 0.5 and one k-point, which can make like atoms differ, it has 60% on N1 (mostly p), 8% on Hf2 (mostly d) and 7% on O1 (mostly p), and 1% on the half of the atoms that is furthest from the defect.", "bonds_and_near_distances_that_change_most_Å_from_+2_to_+1": ["Hf2–N1 2.543 → 2.267", "Hf2–O1 2.263 → 2.132", "O1–N1 1.392 → 1.507", "Hf1–N1 2.376 → 2.284", "Hf3–O2 2.166 → 2.081", "Hf2–O6 2.090 → 2.169"], "columns": "atom | place at x = 0, in Å from the defect's middle | move to x = 1, in Å | moments at x = 0 and 1, in μB | Bader charges likewise", "nearest_atoms": ["N1 | 0.00 0.00 0.00 | -0.17 -0.04 0.11 | 0.63 0.00 | -0.66 -1.14", "O1 | 0.95 -0.57 0.84 | 0.01 -0.08 0.06 | 0.12 0.00 | -1.00 -1.12", "Si1 | -0.56 -1.30 -1.14 | -0.01 0.05 0.06 | 0.03 0.00 | 3.27 3.27", "Hf1 | -0.63 2.25 0.46 | 0.02 -0.07 0.01 | 0.01 0.00 | 2.82 2.83", "O2 | -0.73 -2.35 0.06 | 0.01 -0.09 -0.06 | 0.04 0.00 | -1.54 -1.54", "Hf2 | -0.83 -1.23 2.06 | 0.03 0.06 -0.09 | 0.04 0.00 | 2.81 2.79", "O3 | -0.70 0.91 2.31 | 0.01 0.03 0.05 | 0.01 0.00 | -1.53 -1.54", "O4 | 0.61 -1.29 -2.23 | -0.02 0.02 0.02 | 0.02 0.00 | -1.53 -1.54", "O5 | 0.58 2.15 -1.47 | 0.02 0.06 -0.02 | 0.04 0.00 | -1.52 -1.54", "O6 | -1.87 -1.17 3.88 | 0.00 0.03 -0.02 | 0.00 0.00 | -1.52 -1.54", "Hf3 | -0.65 -4.48 0.43 | 0.00 0.01 0.00 | 0.00 0.00 | 2.85 2.85"]}, "curves_in_HSE06": {"columns": "x | Q in u½Å | the cell's energy in eV above its own minimum, of N_O(+2) | of N_O(+1). Brackets mark a point that the curve leaves out, as one charge's electrons are changing their state there or before it, and a dash one that wasn't obtained.", "points": ["-1.57 | -3.98 | 2.592 | 6.756", "-1.15 | -2.90 | 1.395 | 4.887", "-0.75 | -1.89 | 0.598 | 3.352", "-0.36 | -0.92 | 0.141 | 2.101", "0.00 | 0.00 | 0.000 | 1.164", "0.25 | 0.63 | 0.067 | 0.668", "0.50 | 1.26 | 0.264 | 0.303", "0.75 | 1.90 | 0.584 | 0.077", "1.00 | 2.53 | 0.999 | 0.000", "1.34 | 3.39 | (1.507) | 0.149", "1.67 | 4.23 | – | 0.614", "2.00 | 5.07 | – | 1.416", "2.34 | 5.92 | – | 2.620"]}, "host_crystal": {"primitive_cell_Å": ["3.2906 3.2906 2.9854", "-3.2906 -3.2906 2.9854", "3.2906 -3.2906 -2.9854"], "supercell_matrix": [[3, 1, 1], [-1, 0, 2], [-2, -3, -2]], "nearest_image_Å": 13.7, "means_over_directions_in_r²SCAN": {"optical_permittivity": 3.72, "static_permittivity": 11.6, "mean_longitudinal_optical_phonon_meV": 95}, "masses_of_one_band_and_valley_in_HSE06": {"electron": {"density_of_states": 6.1, "harmonic_mean": 2.6}, "hole": {"density_of_states": 3.6, "harmonic_mean": 2.3}}}, "notes_on_the_results": {"notes_with_values_in_HSE06_unless_they_name_another_method": ["This N_O(+2) lies 0.18 eV above the lowest that was found at that charge, and so is metastable. The level between the two charges' lowest states is at 1.13 eV from the valence band's edge.", "N_O(+2) is never the lowest charge (a negative U), by at least 0.48 eV: +4 and 0 are equal at 1.51 eV from the valence band's edge.", "The search for starts, in HSE06 or r²SCAN, met a state well under its own lowest N_O(+2), at this charge or another, in which the host had rearranged further or another defect had formed. That state wasn't taken as a start.", "N_O(+1) is never the lowest charge (a negative U), by at least 0.11 eV: +4 and 0 are equal at 1.51 eV from the valence band's edge.", "The search for starts, in HSE06 or r²SCAN, met a state well under its own lowest N_O(+1), at this charge or another, in which the host had rearranged further or another defect had formed. That state wasn't taken as a start.", "In the search for starts N_O(+1) had another spin within 0.1 eV, so its spin is undecided.", "In r²SCAN the search's lowest N_O(+1) had a net spin of 2 μB, but that method's values here are at HSE06's spin."]}, "run_times": ["HSE06 relaxation and search for lower electronic states in our DFT code, 4 runs (180 atoms): 32 to 48 s each on one H100.", "HSE06 in our DFT code: both charges' relaxations, the points of both curves, and the searches for lower electronic states (180 atoms): 226 s on one H100.", "HSE06 relaxation of the perfect supercell, and band edges in the primitive cell, in our DFT code (180 atoms): 23 s on one H200.", "HSE06 electron–phonon couplings with the band edges in our DFT code (180 atoms): 275 s on one H100.", "DD-r²SCAN in our DFT code: both charges' relaxations, the points of both curves, and the searches for lower electronic states (180 atoms): 323 s on one H100.", "DD-r²SCAN relaxation of the perfect supercell, and band edges in the primitive cell, in our DFT code (180 atoms): 21 s on one H200.", "HISS in our DFT code: both charges' relaxations, the points of both curves, and the searches for lower electronic states (180 atoms): 292 s on one H100.", "HISS relaxation of the perfect supercell, and band edges in the primitive cell, in our DFT code (180 atoms): 57 s on one H200.", "r²SCAN in our DFT code: both charges' relaxations, the points of both curves, and the searches for lower electronic states (180 atoms): 1,168 s on 32 vCPUs (AMD EPYC 9755).", "r²SCAN relaxation of the perfect supercell, and band edges in the primitive cell, in our DFT code (180 atoms): 29 s on 32 vCPUs (AMD EPYC)."]}